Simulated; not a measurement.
{"series": "Core levels after adsorption of SiH2(NEt2)2 on amorphous SiO₂", "what_changes": "how the surface is ended", "about": "These values are gathered from the members' own records, and the series may have further members that aren't given here. A pair of members is compared in the methods that have both. The methods disagree on it if two put it in opposite orders, each by more than any stated margin, and it's otherwise too close to tell if one is within that margin. Signs are counted likewise. A percentage is null where the mean size is within the margin. Agreement between methods doesn't show that they're right.", "quantities": [{"quantity": "Si 2p3/2 binding energy from the clean face's vacuum level, in eV", "methods_and_checks": ["Plane-wave PAW DFT in VASP 6.6.1, as the difference of total energies with and without a core hole, corrected on a surface for the hole's periodic images. Each functional takes the same structure, which r²SCAN+rVV10 in our DFT code relaxed, mostly from a learned potential's proposal. Each element's binding energies are tied to one measured line, so the functionals' agreement on their size shows little, and it's their changes between members that test them. The runs have a frozen core, and on our test molecules r²SCAN's 2p shifts of Al, Si, P and S were on average 6 to 7% larger than all-electron PySCF's, by up to 0.6 eV, and some metals' were off by as large a share or more. A small shift whose initial- and final-state parts nearly cancel can be off by a larger one. A member with unlike atoms of an element gives the sort that its note names. Unless the quantity names an element, that atom can be of another element from one member to the next, as the one that binds comes first. Outside metals each face has its own zero, its vacuum level, so a change of binding energy between faces includes that of their potentials, and spectra wouldn't show it as it stands. Members can differ in their site and coverage, and their own records have the known errors."], "members": [{"member": "amorphous SiO₂ with 4.1 Si–CH₃ per nm²", "note": "2p3/2 of Si in SiH2(NEt2)2 (which has no bond to the surface), bonded to 2 H and 2 N; its sort is unchecked against measurements", "r²SCAN": 105.34, "HSE06": 105.39, "PBEsol": 105.24}, {"member": "amorphous SiO₂ with 4.1 OH per nm²", "note": "2p3/2 of Si in SiH2(NEt2)2 (which has no bond to the surface), bonded to 2 H and 2 N; its sort is unchecked against measurements", "r²SCAN": 106.3, "HSE06": 106.35, "PBEsol": 106.21}, {"member": "dried amorphous SiO₂, with strained, exposed Si and 1.4 free OH per nm²", "note": "2p3/2 of Si in SiH2(NEt2)2, bonded to 2 H and 2 N; its sort is unchecked against measurements", "r²SCAN": 107.48, "HSE06": 107.56, "PBEsol": 107.36}], "agreement": {"margin": 0.1, "all methods": {"on_each_member's_sign": {"agree": 3, "disagree": 0}, "on_each_pair's_order": {"agree": 3, "disagree": 0}}, "HSE06 against r²SCAN": {"on_each_member's_sign": {"agree": 3, "disagree": 0}, "on_each_pair's_order": {"agree": 3, "disagree": 0}, "mean_difference": 0.06, "mean_absolute_difference_as_percent_of_the_mean_size": 0.1, "mean_absolute_difference_in_changes_between_members_as_percent_of_their_mean_size": 1.4}, "PBEsol against r²SCAN": {"on_each_member's_sign": {"agree": 3, "disagree": 0}, "on_each_pair's_order": {"agree": 3, "disagree": 0}, "mean_difference": -0.103, "mean_absolute_difference_as_percent_of_the_mean_size": 0.1, "mean_absolute_difference_in_changes_between_members_as_percent_of_their_mean_size": 1.4}}}, {"quantity": "shift from free SiH2(NEt2)2's Si bonded to 2 H and 2 N, in eV", "methods_and_checks": ["Plane-wave PAW DFT in VASP 6.6.1, as the difference of total energies with and without a core hole, corrected on a surface for the hole's periodic images. Each functional takes the same structure, which r²SCAN+rVV10 in our DFT code relaxed, mostly from a learned potential's proposal. Each element's binding energies are tied to one measured line, so the functionals' agreement on their size shows little, and it's their changes between members that test them. The runs have a frozen core, and on our test molecules r²SCAN's 2p shifts of Al, Si, P and S were on average 6 to 7% larger than all-electron PySCF's, by up to 0.6 eV, and some metals' were off by as large a share or more. A small shift whose initial- and final-state parts nearly cancel can be off by a larger one. A member with unlike atoms of an element gives the sort that its note names. Unless the quantity names an element, that atom can be of another element from one member to the next, as the one that binds comes first. Outside metals each face has its own zero, its vacuum level, so a change of binding energy between faces includes that of their potentials, and spectra wouldn't show it as it stands. Members can differ in their site and coverage, and their own records have the known errors."], "members": [{"member": "amorphous SiO₂ with 4.1 Si–CH₃ per nm²", "note": "2p3/2 of Si in SiH2(NEt2)2 (which has no bond to the surface), bonded to 2 H and 2 N; counted from free SiH2(NEt2)2's Si bonded to 2 H and 2 N; its sort is unchecked against measurements", "r²SCAN": -0.78, "HSE06": -0.77, "PBEsol": -0.82}, {"member": "amorphous SiO₂ with 4.1 OH per nm²", "note": "2p3/2 of Si in SiH2(NEt2)2 (which has no bond to the surface), bonded to 2 H and 2 N; counted from free SiH2(NEt2)2's Si bonded to 2 H and 2 N; its sort is unchecked against measurements", "r²SCAN": 0.19, "HSE06": 0.19, "PBEsol": 0.15}, {"member": "dried amorphous SiO₂, with strained, exposed Si and 1.4 free OH per nm²", "note": "2p3/2 of Si in SiH2(NEt2)2, bonded to 2 H and 2 N; counted from free SiH2(NEt2)2's Si bonded to 2 H and 2 N; its sort is unchecked against measurements", "r²SCAN": 1.36, "HSE06": 1.4, "PBEsol": 1.3}], "agreement": {"margin": 0.1, "all methods": {"on_each_member's_sign": {"agree": 3, "disagree": 0}, "on_each_pair's_order": {"agree": 3, "disagree": 0}}, "HSE06 against r²SCAN": {"on_each_member's_sign": {"agree": 3, "disagree": 0}, "on_each_pair's_order": {"agree": 3, "disagree": 0}, "mean_difference": 0.0167, "mean_absolute_difference_as_percent_of_the_mean_size": 2.1, "mean_absolute_difference_in_changes_between_members_as_percent_of_their_mean_size": 1.9}, "PBEsol against r²SCAN": {"on_each_member's_sign": {"agree": 3, "disagree": 0}, "on_each_pair's_order": {"agree": 3, "disagree": 0}, "mean_difference": -0.0467, "mean_absolute_difference_as_percent_of_the_mean_size": 6.0, "mean_absolute_difference_in_changes_between_members_as_percent_of_their_mean_size": 0.9}}}, {"quantity": "N 1s binding energy from the clean face's vacuum level, in eV", "methods_and_checks": ["Plane-wave PAW DFT in VASP 6.6.1, as the difference of total energies with and without a core hole, corrected on a surface for the hole's periodic images. Each functional takes the same structure, which r²SCAN+rVV10 in our DFT code relaxed, mostly from a learned potential's proposal. Each element's binding energies are tied to one measured line, so the functionals' agreement on their size shows little, and it's their changes between members that test them. The runs have a frozen core, and on our test molecules r²SCAN's 2p shifts of Al, Si, P and S were on average 6 to 7% larger than all-electron PySCF's, by up to 0.6 eV, and some metals' were off by as large a share or more. A small shift whose initial- and final-state parts nearly cancel can be off by a larger one. A member with unlike atoms of an element gives the sort that its note names. Unless the quantity names an element, that atom can be of another element from one member to the next, as the one that binds comes first. Outside metals each face has its own zero, its vacuum level, so a change of binding energy between faces includes that of their potentials, and spectra wouldn't show it as it stands. Members can differ in their site and coverage, and their own records have the known errors."], "members": [{"member": "amorphous SiO₂ with 4.1 Si–CH₃ per nm²", "note": "1s of N in SiH2(NEt2)2 (which has no bond to the surface), bonded to 2 C and Si; its sort is unchecked against measurements", "r²SCAN": 402.6, "HSE06": 402.61, "PBEsol": 402.72}, {"member": "amorphous SiO₂ with 4.1 OH per nm²", "note": "1s of N in SiH2(NEt2)2 (which has no bond to the surface), bonded to 2 C and Si; the mean of 1 at 403.51 and 1 at 403.89 in r²SCAN; its sort is unchecked against measurements", "r²SCAN": 403.7, "HSE06": 403.72, "PBEsol": 403.82}, {"member": "dried amorphous SiO₂, with strained, exposed Si and 1.4 free OH per nm²", "note": "1s of N in SiH2(NEt2)2, bonded to 2 C and Si, and to Si of the surface; its sort is unchecked against measurements", "r²SCAN": 405.86, "HSE06": 405.97, "PBEsol": 405.93}], "agreement": {"margin": 0.1, "all methods": {"on_each_member's_sign": {"agree": 3, "disagree": 0}, "on_each_pair's_order": {"agree": 3, "disagree": 0}}, "HSE06 against r²SCAN": {"on_each_member's_sign": {"agree": 3, "disagree": 0}, "on_each_pair's_order": {"agree": 3, "disagree": 0}, "mean_difference": 0.0467, "mean_absolute_difference_as_percent_of_the_mean_size": 0.0, "mean_absolute_difference_in_changes_between_members_as_percent_of_their_mean_size": 3.1}, "PBEsol against r²SCAN": {"on_each_member's_sign": {"agree": 3, "disagree": 0}, "on_each_pair's_order": {"agree": 3, "disagree": 0}, "mean_difference": 0.103, "mean_absolute_difference_as_percent_of_the_mean_size": 0.0, "mean_absolute_difference_in_changes_between_members_as_percent_of_their_mean_size": 1.5}}}, {"quantity": "shift from free SiH2(NEt2)2's N bonded to 2 C and Si, in eV", "methods_and_checks": ["Plane-wave PAW DFT in VASP 6.6.1, as the difference of total energies with and without a core hole, corrected on a surface for the hole's periodic images. Each functional takes the same structure, which r²SCAN+rVV10 in our DFT code relaxed, mostly from a learned potential's proposal. Each element's binding energies are tied to one measured line, so the functionals' agreement on their size shows little, and it's their changes between members that test them. The runs have a frozen core, and on our test molecules r²SCAN's 2p shifts of Al, Si, P and S were on average 6 to 7% larger than all-electron PySCF's, by up to 0.6 eV, and some metals' were off by as large a share or more. A small shift whose initial- and final-state parts nearly cancel can be off by a larger one. A member with unlike atoms of an element gives the sort that its note names. Unless the quantity names an element, that atom can be of another element from one member to the next, as the one that binds comes first. Outside metals each face has its own zero, its vacuum level, so a change of binding energy between faces includes that of their potentials, and spectra wouldn't show it as it stands. Members can differ in their site and coverage, and their own records have the known errors."], "members": [{"member": "amorphous SiO₂ with 4.1 Si–CH₃ per nm²", "note": "1s of N in SiH2(NEt2)2 (which has no bond to the surface), bonded to 2 C and Si; counted from free SiH2(NEt2)2's N bonded to 2 C and Si; its sort is unchecked against measurements", "r²SCAN": -0.94, "HSE06": -0.96, "PBEsol": -0.99}, {"member": "amorphous SiO₂ with 4.1 OH per nm²", "note": "1s of N in SiH2(NEt2)2 (which has no bond to the surface), bonded to 2 C and Si; the mean of 1 at -0.02 and 1 at 0.34 in r²SCAN; counted from free SiH2(NEt2)2's N bonded to 2 C and Si; its sort is unchecked against measurements", "r²SCAN": 0.16, "HSE06": 0.15, "PBEsol": 0.12}, {"member": "dried amorphous SiO₂, with strained, exposed Si and 1.4 free OH per nm²", "note": "1s of N in SiH2(NEt2)2, bonded to 2 C and Si, and to Si of the surface; counted from free SiH2(NEt2)2's N bonded to 2 C and Si; its sort is unchecked against measurements", "r²SCAN": 2.31, "HSE06": 2.39, "PBEsol": 2.21}], "agreement": {"margin": 0.1, "all methods": {"on_each_member's_sign": {"agree": 3, "disagree": 0}, "on_each_pair's_order": {"agree": 3, "disagree": 0}}, "HSE06 against r²SCAN": {"on_each_member's_sign": {"agree": 3, "disagree": 0}, "on_each_pair's_order": {"agree": 3, "disagree": 0}, "mean_difference": 0.0167, "mean_absolute_difference_as_percent_of_the_mean_size": 3.2, "mean_absolute_difference_in_changes_between_members_as_percent_of_their_mean_size": 3.1}, "PBEsol against r²SCAN": {"on_each_member's_sign": {"agree": 3, "disagree": 0}, "on_each_pair's_order": {"agree": 3, "disagree": 0}, "mean_difference": -0.0633, "mean_absolute_difference_as_percent_of_the_mean_size": 5.6, "mean_absolute_difference_in_changes_between_members_as_percent_of_their_mean_size": 1.8}}}, {"quantity": "C 1s binding energy from the clean face's vacuum level, in eV", "methods_and_checks": ["Plane-wave PAW DFT in VASP 6.6.1, as the difference of total energies with and without a core hole, corrected on a surface for the hole's periodic images. Each functional takes the same structure, which r²SCAN+rVV10 in our DFT code relaxed, mostly from a learned potential's proposal. Each element's binding energies are tied to one measured line, so the functionals' agreement on their size shows little, and it's their changes between members that test them. The runs have a frozen core, and on our test molecules r²SCAN's 2p shifts of Al, Si, P and S were on average 6 to 7% larger than all-electron PySCF's, by up to 0.6 eV, and some metals' were off by as large a share or more. A small shift whose initial- and final-state parts nearly cancel can be off by a larger one. A member with unlike atoms of an element gives the sort that its note names. Unless the quantity names an element, that atom can be of another element from one member to the next, as the one that binds comes first. Outside metals each face has its own zero, its vacuum level, so a change of binding energy between faces includes that of their potentials, and spectra wouldn't show it as it stands. Members can differ in their site and coverage, and their own records have the known errors."], "members": [{"member": "amorphous SiO₂ with 4.1 Si–CH₃ per nm²", "note": "1s of C in SiH2(NEt2)2 (which has no bond to the surface), bonded to 2 H, N and C; its sort is unchecked against measurements", "r²SCAN": 290.02, "HSE06": 290.05, "PBEsol": 289.99}, {"member": "amorphous SiO₂ with 4.1 OH per nm²", "note": "1s of C in SiH2(NEt2)2 (which has no bond to the surface), bonded to 2 H, N and C; its sort is unchecked against measurements", "r²SCAN": 291.02, "HSE06": 291.04, "PBEsol": 290.97}, {"member": "dried amorphous SiO₂, with strained, exposed Si and 1.4 free OH per nm²", "note": "1s of C in SiH2(NEt2)2, bonded to 2 H, N and C; its sort is unchecked against measurements", "r²SCAN": 292.09, "HSE06": 292.13, "PBEsol": 292.05}], "agreement": {"margin": 0.1, "all methods": {"on_each_member's_sign": {"agree": 3, "disagree": 0}, "on_each_pair's_order": {"agree": 3, "disagree": 0}}, "HSE06 against r²SCAN": {"on_each_member's_sign": {"agree": 3, "disagree": 0}, "on_each_pair's_order": {"agree": 3, "disagree": 0}, "mean_difference": 0.03, "mean_absolute_difference_as_percent_of_the_mean_size": 0.0, "mean_absolute_difference_in_changes_between_members_as_percent_of_their_mean_size": 1.0}, "PBEsol against r²SCAN": {"on_each_member's_sign": {"agree": 3, "disagree": 0}, "on_each_pair's_order": {"agree": 3, "disagree": 0}, "mean_difference": -0.04, "mean_absolute_difference_as_percent_of_the_mean_size": 0.0, "mean_absolute_difference_in_changes_between_members_as_percent_of_their_mean_size": 1.0}}}, {"quantity": "shift from free SiH2(NEt2)2's C bonded to 2 H, N and C, in eV", "methods_and_checks": ["Plane-wave PAW DFT in VASP 6.6.1, as the difference of total energies with and without a core hole, corrected on a surface for the hole's periodic images. Each functional takes the same structure, which r²SCAN+rVV10 in our DFT code relaxed, mostly from a learned potential's proposal. Each element's binding energies are tied to one measured line, so the functionals' agreement on their size shows little, and it's their changes between members that test them. The runs have a frozen core, and on our test molecules r²SCAN's 2p shifts of Al, Si, P and S were on average 6 to 7% larger than all-electron PySCF's, by up to 0.6 eV, and some metals' were off by as large a share or more. A small shift whose initial- and final-state parts nearly cancel can be off by a larger one. A member with unlike atoms of an element gives the sort that its note names. Unless the quantity names an element, that atom can be of another element from one member to the next, as the one that binds comes first. Outside metals each face has its own zero, its vacuum level, so a change of binding energy between faces includes that of their potentials, and spectra wouldn't show it as it stands. Members can differ in their site and coverage, and their own records have the known errors."], "members": [{"member": "amorphous SiO₂ with 4.1 Si–CH₃ per nm²", "note": "1s of C in SiH2(NEt2)2 (which has no bond to the surface), bonded to 2 H, N and C; counted from free SiH2(NEt2)2's C bonded to 2 H, N and C; its sort is unchecked against measurements", "r²SCAN": -1.14, "HSE06": -1.15, "PBEsol": -1.19}, {"member": "amorphous SiO₂ with 4.1 OH per nm²", "note": "1s of C in SiH2(NEt2)2 (which has no bond to the surface), bonded to 2 H, N and C; counted from free SiH2(NEt2)2's C bonded to 2 H, N and C; its sort is unchecked against measurements", "r²SCAN": -0.15, "HSE06": -0.16, "PBEsol": -0.21}, {"member": "dried amorphous SiO₂, with strained, exposed Si and 1.4 free OH per nm²", "note": "1s of C in SiH2(NEt2)2, bonded to 2 H, N and C; counted from free SiH2(NEt2)2's C bonded to 2 H, N and C; its sort is unchecked against measurements", "r²SCAN": 0.93, "HSE06": 0.93, "PBEsol": 0.86}], "agreement": {"margin": 0.1, "all methods": {"on_each_member's_sign": {"agree": 3, "disagree": 0}, "on_each_pair's_order": {"agree": 3, "disagree": 0}}, "HSE06 against r²SCAN": {"on_each_member's_sign": {"agree": 3, "disagree": 0}, "on_each_pair's_order": {"agree": 3, "disagree": 0}, "mean_difference": -0.00667, "mean_absolute_difference_as_percent_of_the_mean_size": 0.9, "mean_absolute_difference_in_changes_between_members_as_percent_of_their_mean_size": 0.5}, "PBEsol against r²SCAN": {"on_each_member's_sign": {"agree": 3, "disagree": 0}, "on_each_pair's_order": {"agree": 3, "disagree": 0}, "mean_difference": -0.06, "mean_absolute_difference_as_percent_of_the_mean_size": 8.1, "mean_absolute_difference_in_changes_between_members_as_percent_of_their_mean_size": 1.0}}}, {"quantity": "shift from free SiH2(NEt2)2's C bonded to 3 H and C, in eV", "methods_and_checks": ["Plane-wave PAW DFT in VASP 6.6.1, as the difference of total energies with and without a core hole, corrected on a surface for the hole's periodic images. Each functional takes the same structure, which r²SCAN+rVV10 in our DFT code relaxed, mostly from a learned potential's proposal. Each element's binding energies are tied to one measured line, so the functionals' agreement on their size shows little, and it's their changes between members that test them. The runs have a frozen core, and on our test molecules r²SCAN's 2p shifts of Al, Si, P and S were on average 6 to 7% larger than all-electron PySCF's, by up to 0.6 eV, and some metals' were off by as large a share or more. A small shift whose initial- and final-state parts nearly cancel can be off by a larger one. A member with unlike atoms of an element gives the sort that its note names. Unless the quantity names an element, that atom can be of another element from one member to the next, as the one that binds comes first. Outside metals each face has its own zero, its vacuum level, so a change of binding energy between faces includes that of their potentials, and spectra wouldn't show it as it stands. Members can differ in their site and coverage, and their own records have the known errors."], "members": [{"member": "amorphous SiO₂ with 4.1 Si–CH₃ per nm²", "note": "1s of C in SiH2(NEt2)2 (which has no bond to the surface), bonded to 3 H and C; counted from free SiH2(NEt2)2's C bonded to 3 H and C; its sort is unchecked against measurements", "r²SCAN": -1.1, "HSE06": -1.1, "PBEsol": -1.14}, {"member": "amorphous SiO₂ with 4.1 OH per nm²", "note": "1s of C in SiH2(NEt2)2 (which has no bond to the surface), bonded to 3 H and C; counted from free SiH2(NEt2)2's C bonded to 3 H and C; its sort is unchecked against measurements", "r²SCAN": -0.09, "HSE06": -0.1, "PBEsol": -0.13}, {"member": "dried amorphous SiO₂, with strained, exposed Si and 1.4 free OH per nm²", "note": "1s of C in SiH2(NEt2)2, bonded to 3 H and C; the mean of 2 at 0.49 and 2 at 1.06 in r²SCAN; counted from free SiH2(NEt2)2's C bonded to 3 H and C; its sort is unchecked against measurements", "r²SCAN": 0.78, "HSE06": 0.79, "PBEsol": 0.72}], "agreement": {"margin": 0.1, "all methods": {"on_each_member's_sign": {"agree": 2, "disagree": 0, "too_close_to_tell": 1}, "on_each_pair's_order": {"agree": 3, "disagree": 0}}, "HSE06 against r²SCAN": {"on_each_member's_sign": {"agree": 2, "disagree": 0, "too_close_to_tell": 1}, "on_each_pair's_order": {"agree": 3, "disagree": 0}, "mean_difference": 0.0, "mean_absolute_difference_as_percent_of_the_mean_size": 1.0, "mean_absolute_difference_in_changes_between_members_as_percent_of_their_mean_size": 1.1}, "PBEsol against r²SCAN": {"on_each_member's_sign": {"agree": 2, "disagree": 0, "too_close_to_tell": 1}, "on_each_pair's_order": {"agree": 3, "disagree": 0}, "mean_difference": -0.0467, "mean_absolute_difference_as_percent_of_the_mean_size": 7.1, "mean_absolute_difference_in_changes_between_members_as_percent_of_their_mean_size": 1.1}}}]}